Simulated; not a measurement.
{"formula": "CoNiGe", "space_group": "Pnma", "property": "plasma frequency and Fermi velocity", "method": {"name": "r²SCAN", "program": "The DFT code and BoltzTraP2 26.3.1", "known_error": "In our tests on 28 metals, its plasma frequencies missed the measured ones by 13% in the median and were mostly too high, most of all in the magnets Fe and FeSn, at 1.7 and 2.6 times the measured."}, "notes": ["BoltzTraP2 interpolated the bands from 1582 irreducible k-points. The sums over the Fermi surface are at 300 K, without spin–orbit coupling, averaged over magnetic domains. The plasma frequency is Drude's, unscreened. All electrons are taken to have one mean free path λ, which isn't calculated. Correlations that make electrons heavier are left out.", "These are the figures of the magnetic order that is given, and can change much with that order.", "The remaining notes are on the crystal's structure and ground state.", "r²SCAN puts the magnetic metals Cr, Fe and Co too low in energy beside many of their compounds, so one that has been made can seem unstable, most of all where that element is among its competing phases.", "r²SCAN can give a metal moments that are too large, or that the real one lacks, and can choose the wrong order."], "caution": "The crystal's structure or ground state is in some doubt; see the notes after the results.", "structure": {"cell": {"a": 4.99, "b": 3.828, "c": 7.216}, "sites": [["Co", "4c", 0.182, 0.25, 0.0652], ["Ni", "4c", 0.0358, 0.25, 0.7196], ["Ge", "4c", 0.209, 0.25, 0.3944]], "relaxed_in": "r²SCAN", "starting_structure": "a calculated one from the Alexandria database"}, "values": {"plasma_frequency_eV": 1.81, "rms_fermi_velocity_1e5_m_per_s": 1.59, "resistivity_times_mean_free_path_1e-16_ohm_m2": 26.3, "lowest_plasma_frequency_eV": 1.13, "highest_plasma_frequency_eV": 2.58, "resistivity_times_mean_free_path_along_best_axis_1e-16_ohm_m2": 14.0, "resistivity_times_mean_free_path_along_worst_axis_1e-16_ohm_m2": 59.4}, "ground_state": {"method": "r²SCAN", "program": "dft", "energy_above_hull_meV_per_atom": 68, "magnetic_order": "antiferromagnetic"}, "notes_on_the_results": {"notes": ["The plasma frequency is 2.58 eV along a, 1.40 along c and 1.13 along b, with a root mean square of 1.81. On their own k-mesh, these sums have 0.57 states per eV and atom at the Fermi level.", "The resistivity times λ is 14.0 × 10⁻¹⁶ Ω m² along a, 38.2 along c and 59.4 along b, with a harmonic mean of 26.3.", "The remaining notes are on the crystal's structure and ground state.", "Learned potentials relaxed some other structures of this formula and put them higher, and DFT didn't calculate them, so one may still be lower.", "In its magnetic order, a distortion strains the crystal by up to 0.3% and shifts atoms by up to 0.01 Å, which is averaged out in the structure that is given."]}, "run_times": {"this_property": ["r²SCAN single point with band energies, 17 runs (24 atoms, 320 k-points, spin-polarised): from 98 s (bands at 263 k-points) to 4.5 min (bands at 264 k-points) on 16 vCPUs, summing to 48 min.", "BoltzTraP2, band interpolation and Boltzmann transport, 4 runs (24 atoms, 24 bands): from 5 s (88 irreducible k-points) to 16 s (1,582 irreducible k-points) on 4 vCPUs (AMD EPYC), summing to 33 s.", "Together these used 13 vCPU-hours."]}}